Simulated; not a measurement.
{"formula": "GdBr3·6H2O", "space_group": "P2/c", "property": "electric field gradients and quadrupole couplings", "method": {"name": "r²SCAN+rVV10", "program": "dft", "known_error": "In our tests on 74 crystals, none a known magnet or with a U, 83 quadrupole couplings lay typically 10% from the measured ones, but small ones can be far off, and in four salts with nearly degenerate d orbitals Fe's Mössbauer splittings were mostly 1.6 to 3 times too large."}, "notes": ["The gradients are for atoms at rest. Vzz is the tensor's principal value of largest size. A coupling is the size of eQVzz/h, for the isotope's tabulated quadrupole moment Q (Stone, IAEA, INDC(NDS)-0833, 2021). A site's number counts its element's sites in the structure's order.", "Spin–orbit coupling is left out, which can move the gradients at and beside Gd. In our tests it moved some heavy elements' by next to nothing, and Bi's in Bi₂Se₃ by over half.", "The gradient at Gd is less sure than the known error says: in our tests on three metals, Gd's was 0.4 to 1.6 times the measured one.", "The gradients are those of the magnetic state, whose order, uneven filling of the orbitals or slight distortion can give a site a gradient or an asymmetry that the structure's symmetry forbids. Where it makes a site's atoms differ, the largest is given. An NQR line leaves out the hyperfine field of that order, which would split it.", "Our tests had no ²H. Where water or a CH₃, NH₃ or NH₄ group turns, a measured coupling is an average, and can be far smaller.", "The remaining notes are on the crystal's structure and ground state.", "In a crystal of molecules, the gap in r²SCAN+rVV10 was typically 35 to 45% narrower than by G₀W₀ in our tests.", "r²SCAN+rVV10 can choose the wrong magnetic order, or give one to a crystal that really has none."], "caution": "The crystal's structure or ground state is in some doubt; see the notes after the results.", "structure": {"cell": {"a": 8.035, "b": 6.646, "c": 12.377, "beta": 127.05}, "sites": [["Gd", "2e", 0, 0.1702, 0.25], ["O", "4g", 0.0528, 0.4258, 0.1406], ["O", "4g", 0.2661, 0.0666, 0.2285], ["O", "4g", 0.3242, 0.3197, 0.431], ["H", "4g", 0.0314, 0.451, 0.8903], ["H", "4g", 0.1935, 0.4709, 0.177], ["H", "4g", 0.2481, 0.0969, 0.1444], ["H", "4g", 0.3287, 0.0669, 0.7543], ["H", "4g", 0.3621, 0.3458, 0.521], ["H", "4g", 0.4512, 0.2657, 0.4483], ["Br", "2f", 0.5, 0.6321, 0.25], ["Br", "4g", 0.2082, 0.1575, 0.9495]], "relaxed_in": "r²SCAN+rVV10", "starting_structure": "a guess, made by putting other elements into another crystal's structure, and relaxing or resizing it with learned potentials"}, "values": {"sites": {"Gd": {"Vzz_1e21_V_per_m2": -11.8, "asymmetry": 0.62, "isotope": "155Gd", "quadrupole_coupling_size_MHz": 361, "highest_NQR_line_MHz": 192}, "O1": {"Vzz_1e21_V_per_m2": -14.1, "asymmetry": 0.7, "isotope": "17O", "quadrupole_coupling_size_MHz": 8.71, "highest_NQR_line_MHz": 2.42}, "O2": {"Vzz_1e21_V_per_m2": -14.5, "asymmetry": 0.71, "isotope": "17O", "quadrupole_coupling_size_MHz": 8.99, "highest_NQR_line_MHz": 2.5}, "O3": {"Vzz_1e21_V_per_m2": -14.5, "asymmetry": 0.7, "isotope": "17O", "quadrupole_coupling_size_MHz": 8.98, "highest_NQR_line_MHz": 2.5}, "H1": {"Vzz_1e21_V_per_m2": 3.53, "asymmetry": 0.14, "isotope": "2H", "quadrupole_coupling_size_MHz": 0.244, "highest_NQR_line_MHz": 0.191}, "H2": {"Vzz_1e21_V_per_m2": 3.63, "asymmetry": 0.13, "isotope": "2H", "quadrupole_coupling_size_MHz": 0.251, "highest_NQR_line_MHz": 0.197}, "H3": {"Vzz_1e21_V_per_m2": 3.55, "asymmetry": 0.14, "isotope": "2H", "quadrupole_coupling_size_MHz": 0.245, "highest_NQR_line_MHz": 0.193}, "H4": {"Vzz_1e21_V_per_m2": 3.84, "asymmetry": 0.12, "isotope": "2H", "quadrupole_coupling_size_MHz": 0.266, "highest_NQR_line_MHz": 0.207}, "H5": {"Vzz_1e21_V_per_m2": 3.72, "asymmetry": 0.13, "isotope": "2H", "quadrupole_coupling_size_MHz": 0.257, "highest_NQR_line_MHz": 0.202}, "H6": {"Vzz_1e21_V_per_m2": 3.71, "asymmetry": 0.12, "isotope": "2H", "quadrupole_coupling_size_MHz": 0.256, "highest_NQR_line_MHz": 0.2}, "Br1": {"Vzz_1e21_V_per_m2": -2.06, "asymmetry": 0.56, "Vzz_axis": "along b", "isotope": "79Br", "quadrupole_coupling_size_MHz": 15.4, "highest_NQR_line_MHz": 8.07}, "Br2": {"Vzz_1e21_V_per_m2": 6.2, "asymmetry": 0.38, "Vzz_axis": "at 66° to the line to its nearest atom, an H", "isotope": "79Br", "quadrupole_coupling_size_MHz": 46.3, "highest_NQR_line_MHz": 23.7}}}, "ground_state": {"method": "r²SCAN+rVV10", "program": "dft", "energy_above_hull_meV_per_atom": 0, "magnetic_order": "ferromagnetic", "kind_of_order_is_decided_in_this_method": false}, "notes_on_the_results": {"notes": ["By Löwdin's projections, Br1's p orbital along the axis of Vzz holds 1.89 electrons, and the two across it 1.86 each on average; Br2's p orbital along the axis of Vzz holds 1.80 electrons, and the two across it 1.87 each on average. These counts move charge from anions to cations, so they compare only between sites with like neighbours, and to about 0.03 electron. In our tests an imbalance of under 0.2 electron followed the gradient poorly.", "The remaining notes are on the crystal's structure and ground state.", "The magnetic order is undecided, since the lowest states are too close to rank with confidence."]}, "run_times": {"this_property": ["r²SCAN+rVV10 single point with electric field gradients (44 atoms, 72 k-points, spin-polarised): 83 s on 16 vCPUs (Intel Xeon).", "r²SCAN+rVV10 single point (44 atoms, 72 k-points, spin-polarised): 1.7 min on 16 vCPUs (Intel Xeon).", "Together these used 50 vCPU-minutes."]}}